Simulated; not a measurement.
{"formula": "K2CN2", "space_group": "C2/m", "property": "electronic permittivity and Born charges", "method": {"name": "HSE06 perturbation theory, with the ions held, on the structure from r²SCAN", "program": "dft", "known_error": "In our tests of HSE06 on 19 crystals without moments, the electronic permittivity was typically 2% from the measured one, and at worst 35% too low."}, "notes": ["The indices and the reflectance, at normal incidence, hold well below the gap and above the vibrations, and the polarisability is by Clausius and Mossotti's relation. A single permittivity is a mean over directions, and the single index and the reflectance follow from the mean electronic permittivity. The principal indices are listed lowest first, and the birefringence is their spread.", "Tensors have x along a and y in the plane of a and b, and a Born tensor is that of the atom at its site's listed position, with a row for each direction of the field.", "The structure's stability wasn't tested in HSE06.", "The remaining notes are on the crystal's structure and ground state.", "The gap in r²SCAN is typically 20 to 30% too narrow, by our tests."], "caution": "The crystal's structure or ground state is in some doubt; see the notes after the results.", "structure": {"cell": {"a": 5.784, "b": 5.686, "c": 5.74, "beta": 108.41}, "sites": [["K", "4i", 0.3239, 0, 0.7127], ["C", "2a", 0, 0, 0], ["N", "4i", 0.1606, 0, 0.2021]], "relaxed_in": "r²SCAN", "starting_structure": "a calculated one from the Materials Project"}, "values": {"electronic_permittivity": 2.58, "refractive_index": 1.6, "principal_refractive_indices": [1.504, 1.529, 1.768], "birefringence": 0.263, "reflectance_below_the_gap": 0.054, "electronic_polarisability_Å3_per_formula_unit": 7.36, "electronic_permittivity_tensor": [[2.5, 0, 0.31], [0, 2.26, 0], [0.31, 0, 2.97]], "born_charges_e": [{"site": "K", "mean": 1.16, "tensor": [[1.16, 0, -0.01], [0, 1.13, 0], [-0.02, 0, 1.21]]}, {"site": "C", "mean": 1.04, "tensor": [[0.63, 0, 1.67], [0, -0.27, 0], [1.62, 0, 2.78]]}, {"site": "N", "mean": -1.69, "tensor": [[-1.47, 0, -0.82], [0, -1.0, 0], [-0.79, 0, -2.59]]}]}, "ground_state": {"method": "r²SCAN", "program": "dft", "energy_above_hull_meV_per_atom": 0, "magnetic_order": "none"}, "notes_on_the_results": {"notes": ["The remaining notes are on the crystal's structure and ground state.", "Learned potentials relaxed some other structures of this formula and put them higher, and DFT didn't calculate them, so one may still be lower."]}, "run_times": {"this_property": ["HSE06 single point (5 atoms, 32 k-points): 6 s on 16 vCPUs (AMD EPYC).", "HSE06 DFPT permittivity and Born charges with their ground state (5 atoms, 32 k-points, further k-points of its own for the field's response): 17 s on 16 vCPUs (AMD EPYC).", "Together these used 6.1 vCPU-minutes."]}}